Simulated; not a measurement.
{"formula": "Ba2CuAu3As4", "space_group": "P-4m2", "property": "plasma frequency and Fermi velocity", "method": {"name": "r²SCAN", "program": "The DFT code and BoltzTraP2 26.3.1", "known_error": "In our tests on 28 metals, its plasma frequencies missed the measured ones by 13% in the median and were mostly too high, most of all in the magnets Fe and FeSn, at 1.7 and 2.6 times the measured."}, "notes": ["BoltzTraP2 interpolated the bands from 228 irreducible k-points. The sums over the Fermi surface are at 300 K, without spin–orbit coupling. The plasma frequency is Drude's, unscreened. All electrons are taken to have one mean free path λ, which isn't calculated. Correlations that make electrons heavier are left out."], "structure": {"cell": {"a": 4.659, "c": 10.391}, "sites": [["Ba", "2g", 0, 0.5, 0.2468], ["Cu", "1a", 0, 0, 0], ["Au", "1b", 0.5, 0.5, 0], ["Au", "2g", 0, 0.5, 0.6221], ["As", "1c", 0.5, 0.5, 0.5], ["As", "1d", 0, 0, 0.5], ["As", "2g", 0, 0.5, 0.8761]], "relaxed_in": "r²SCAN", "starting_structure": "a calculated one from the Alexandria database"}, "values": {"plasma_frequency_eV": 3.9, "rms_fermi_velocity_1e5_m_per_s": 5.57, "resistivity_times_mean_free_path_1e-16_ohm_m2": 19.9, "lowest_plasma_frequency_eV": 1.98, "highest_plasma_frequency_eV": 4.57, "resistivity_times_mean_free_path_along_best_axis_1e-16_ohm_m2": 14.9, "resistivity_times_mean_free_path_along_worst_axis_1e-16_ohm_m2": 60.2}, "ground_state": {"method": "r²SCAN", "program": "dft", "energy_above_hull_meV_per_atom": 77, "magnetic_order": "none"}, "notes_on_the_results": {"notes": ["The plasma frequency is 4.57 eV in the ab plane and 1.98 along c, with a root mean square of 3.90. On their own k-mesh, these sums have 0.42 states per eV and atom at the Fermi level.", "The resistivity times λ is 14.9 × 10⁻¹⁶ Ω m² in the ab plane and 60.2 along c, with a harmonic mean of 19.9."]}, "run_times": {"this_property": ["r²SCAN single point with band energies (10 atoms, 196 k-points, bands at 40 k-points): 28 s on 4 vCPUs (AMD EPYC).", "r²SCAN single point with band energies, 4 runs (10 atoms, 196 k-points): from 18 s (bands at 105 k-points) to 39 s (bands at 320 k-points) on 16 vCPUs (AMD EPYC), summing to 2.1 min.", "BoltzTraP2, band interpolation and Boltzmann transport, 3 runs (10 atoms, 6 bands): from 3 s (40 irreducible k-points) to 5 s (228 irreducible k-points) on 4 vCPUs (AMD EPYC), summing to 11 s.", "Together these used 36 vCPU-minutes."]}}